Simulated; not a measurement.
{"formula": "NaYTe4O10", "space_group": "P4_2/nbc", "property": "the gap in a hybrid that is tuned to an exact condition in this crystal", "method": {"name": "an optimally tuned hybrid, starting from the crystal as relaxed in r²SCAN", "program": "Our DFT code; Quantum ESPRESSO 7.5 and the patched development version 8.0dev_s227 for the tuning; Wannier90 4.0.3", "run_in": "an optimally tuned hybrid with spin–orbit coupling", "in_general": "It is a PBE-based variant of Wing et al.'s hybrid (arXiv:2012.03278). Exact exchange has a share 1/ε∞ at long range. At short range it is tuned until removing an electron from a valence Wannier function costs its level's depth. Elements beyond Ni bring spin–orbit coupling. On 16 simple solids' measured cells, ours missed measured gaps by 0.13 eV on average, 0.4 at worst, allowing for omitted zero-point motion. Quantum ESPRESSO gives the energies, Wannier90 the function, pydefect the images' term and our DFT code the bands. Our own scripts find the share and the function's level and spread, and take spin–orbit coupling and off-mesh edges from a simpler hybrid.", "caveats": ["With r²SCAN's permittivity in place of a hybrid's, this version's gaps lay 0.1 eV under the published method's on average in 16 solids, and 0.3 eV under at most."]}, "notes": ["The crystal as relaxed in r²SCAN was calculated, with no atom moved, in a hybrid based on PBE whose share of exact exchange changes smoothly with the distance between electrons, from one value to another, and is half-way at 1.3 Å. That distance, set by a range parameter of 0.2 per bohr, is held fixed. Quantum ESPRESSO and Wannier90 tuned the share, and our DFT code gave the bands.", "The share at short range was tuned on a Wannier function of the topmost isolated valence bands (30 per formula unit), the one whose mean level was highest in a first trial. Its centre is at O, and its spread is 1.02 Å²."], "structure": {"origin_choice": 2, "cell": {"a": 8.987, "c": 13.429}, "sites": [["Na", "4c", 0.25, 0.25, 0.25], ["Y", "4a", 0.25, 0.25, 0], ["Te", "16k", 0.0343, 0.5574, 0.1208], ["O", "8j", 0.5473, 0.5473, 0.25], ["O", "16k", 0.0299, 0.1245, 0.9477], ["O", "16k", 0.0936, 0.1695, 0.3716]], "relaxed_in": "r²SCAN", "starting_structure": "a measured one from the Crystallography Open Database"}, "values": {"band_gap_by_the_optimally_tuned_hybrid_in_eV": 5.38, "excess_of_the_least_direct_gap_over_the_band_gap_by_the_optimally_tuned_hybrid_in_eV": 0, "tuned_share_of_exact_exchange_at_short_range_in_%": 27.5, "spread_of_the_Wannier_function_that_it's_tuned_on_in_Å²": 1.02}, "notes_on_the_results": {"notes": ["At long range the share is 27.4%, the inverse of the electronic permittivity, which by perturbation theory in r²SCAN is 3.66, the mean of the principal values 3.34, 3.34 and 4.29.", "In exact theory, taking an electron out of the highest filled level costs just that level's depth. A solid's bands are too spread out to show whether a hybrid obeys this, so it is asked of the function. In a cell of 64 atoms, with 0.53 eV added for the hole's periodic images, taking the electron out cost 0.02 eV more than the depth at a share of 27%, and 0.15 eV less than the depth at a share of 31%. A straight line through those gives the tuned share, 27.5%. An error of a tenth in the images' term would move that by 1.2 points.", "Band gap in the tuned hybrid, with spin–orbit coupling: 5.38 eV, direct, at Γ. Without the coupling the band gap is 5.42 eV. The change that the coupling makes was found on a coarser k-mesh."]}, "run_times": {"this_calculation": ["Our DFT code, r²SCAN DFPT permittivity and Born charges with their ground state (64 atoms, 8 k-points, further k-points of its own for the field's response): 1.8 min on 16 vCPUs (AMD EPYC).", "pydefect, image-charge correction: 2 s on 4 vCPUs (Intel Xeon).", "Our DFT code, PBE-based global hybrid single point with band energies, 2 runs (64 atoms, bands at 4 k-points): 6.3 min (8 k-points) and 11 min (4 k-points) on 32 vCPUs.", "Our DFT code, range-separated hybrid single point, 2 runs (64 atoms): 8.4 min (4 k-points) and 10 min (8 k-points) on 32 vCPUs (Intel Xeon).", "Our DFT code, r²SCAN+SOC single point with band energies (64 atoms, 8 k-points, with a search for the band edges over many further k-points): 1.9 min on 16 vCPUs (AMD EPYC).", "Our DFT code, PBE-based global hybrid+SOC single point with band energies (64 atoms, 4 k-points, bands at 1 k-point): 42 min on 16 vCPUs (AMD EPYC)."]}}